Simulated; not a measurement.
{"formula": "C16H14CuN8", "space_group": "P2_1/c", "property": "effective masses", "method": {"name": "r²SCAN+rVV10 without spin–orbit coupling or phonons, as the bare bands' conductivity masses, averaged over each edge's carriers at 300 K", "program": "The DFT code and BoltzTraP2 26.3.1"}, "notes": ["A carrier's mass is the harmonic mean over directions.", "The distance to the next band is the least at one k-point, among the states within 0.1 eV of the edge.", "A density-of-states mass is that of one band with both spins which would hold as many carriers.", "The moments are held in their order, which a real crystal may have lost at 300 K. Another order, even of nearly the same energy, can halve or double a heavy mass.", "Values are capped at 50 mₑ. A heavier mass is only rough, and the interpolation's noise can make it far too light.", "Coordinates of k are in the reciprocal axes of the conventional cell.", "The remaining notes are on the crystal's structure and ground state.", "Without a U, the gap in r²SCAN+rVV10 of a compound with moments on an open d shell can be several times too narrow.", "r²SCAN+rVV10 can choose the wrong magnetic order, or give one to a crystal that really has none."], "caution": "Some of these results are doubtful; see the notes after them.", "values": {"electron_mass_mₑ": "over 50", "electron_masses_by_direction_mₑ": {"along a": "over 50", "normal to the ab plane": "over 50", "along b": "over 50"}, "electron_density_of_states_mass_mₑ": 17, "effective_density_of_conduction_states_at_300_K_per_cm3": 1.8e+21, "conduction_bottom_at": "near k = (0.33, 0, 0.17)", "distance_to_the_next_conduction_band_of_its_spin_eV": 0.0, "distance_to_the_conduction_bottom_of_the_other_spin_eV": 0.76, "hole_mass_mₑ": "over 50", "hole_masses_by_direction_mₑ": {"at 7° from a": 38, "at 7° from the normal to the ab plane": "over 50", "along b": "over 50"}, "hole_density_of_states_mass_mₑ": 13, "effective_density_of_valence_states_at_300_K_per_cm3": 1.2e+21, "valence_top_at": "zone-boundary point k = (0.5, 0, 0)", "distance_to_the_next_valence_band_of_its_spin_eV": 0.0, "distance_to_the_valence_top_of_the_other_spin_eV": 0.15}, "structure": {"cell": {"a": 5.28, "b": 8.439, "c": 15.805, "beta": 94.48}, "sites": [["Cu", "2a", 0, 0, 0], ["C", "4e", 0.0097, 0.1063, 0.1838], ["C", "4e", 0.0855, 0.6138, 0.2369], ["C", "4e", 0.208, 0.5903, 0.9277], ["C", "4e", 0.2968, 0.5235, 0.2212], ["C", "4e", 0.3084, 0.0692, 0.8641], ["C", "4e", 0.4098, 0.0701, 0.7856], ["C", "4e", 0.4084, 0.1584, 0.9373], ["C", "4e", 0.3943, 0.7001, 0.9713], ["N", "4e", 0.0998, 0.5168, 0.3786], ["N", "4e", 0.2805, 0.1512, 0.0071], ["N", "4e", 0.4072, 0.2425, 0.0667], ["N", "4e", 0.3837, 0.7493, 0.5524], ["H", "4e", -0.0052, 0.6884, 0.1877], ["H", "4e", 0.0137, 0.6309, 0.9328], ["H", "4e", 0.1755, 0.1731, 0.1682], ["H", "4e", 0.2415, 0.5821, 0.8607], ["H", "4e", 0.2233, 0.4717, 0.9554], ["H", "4e", 0.3698, 0.5277, 0.1591], ["H", "4e", 0.4259, 0.6433, 0.7233]], "relaxed_in": "r²SCAN+rVV10", "starting_structure": "a measured one from the Crystallography Open Database"}, "ground_state": {"method": "r²SCAN+rVV10", "program": "dft", "energy_above_hull_meV_per_atom": 197, "magnetic_order": "ferromagnetic", "kind_of_order_is_decided_in_this_method": false}, "notes_on_the_results": {"notes": ["Electrons, whose edge lies at a point near k = (0.33, 0, 0.17): 160 mₑ along a, 710 normal to the ab plane and 770 along b, with a harmonic mean of 330. Their density-of-states mass, that of one band with both spins which would hold as many carriers as all their valleys do, is 17.3 mₑ. At the edge's own wavevector, the next band of its spin lies 0.01 eV higher. Among the states within 0.1 eV of the edge, that vertical distance falls to zero. The other spin's edge lies about 0.76 eV higher.", "Holes, whose edge lies at the zone-boundary point k = (0.5, 0, 0): 38.2 mₑ at 7° from a, 200 at 7° from the normal to the ab plane and 460 along b, with a harmonic mean of 90. Their density-of-states mass, that of one band with both spins which would hold as many carriers as all their valleys do, is 13.1 mₑ. At the edge's own wavevector, the next band of its spin lies 0.02 eV lower. Among the states within 0.1 eV of the edge, that vertical distance falls to zero. The other spin's edge lies about 0.15 eV lower.", "HSE06 puts the conduction bottom at zone-boundary point k = (0.5, 0, 0), so the electrons' masses may differ from these.", "HSE06 puts the valence top in the other spin, so the holes' masses may differ from these.", "The gap of these bands, 1.73 eV, is well under HSE06's, 3.36, but HSE06 can overstate the gaps of such compounds, so either may be the nearer.", "The remaining notes are on the crystal's structure and ground state.", "Its volume ends 7% smaller and its cell's b ends 7% shorter than in the measured structure from which it began. The calculation leaves out thermal and zero-point expansion.", "The magnetic order is undecided, since the lowest states are too close to rank with confidence."], "on_the_method": {"known_error": "We have no test on magnets or on crystals of molecules or on bands as narrow as its electrons' and holes', whose masses depend strongly on the functional, and whose real carriers often hop as small polarons."}}, "run_times": {"this_property": ["r²SCAN+rVV10 single point with band energies, 5 runs (78 atoms, 60 k-points, spin-polarised): from 72 s (bands at 1 k-point) to 3.6 min (bands at 320 k-points) on 16 vCPUs (Intel Xeon), summing to 11 min.", "BoltzTraP2, band interpolation and Boltzmann transport (78 atoms, 8 bands, 67 irreducible k-points): 2 s on 4 vCPUs (Intel Xeon).", "Together these used 3.0 vCPU-hours."]}}